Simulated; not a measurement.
{"formula": "La(CN2)Cl", "space_group": "P2_1/m", "property": "refractive index and optical absorption", "method": {"name": "r²SCAN by independent particles, moved to HSE06's gap, without excitons, local fields, phonons or spin–orbit coupling", "program": "dft", "known_error": "In our tests on 54 crystals with direct gaps over 1.2 eV, it missed the refractive index measured below the gap by 3% on average, while Abbe numbers were about a quarter too high, and absorption near the edge was often only half the measured."}, "notes": ["Local fields, which are strong in a molecule or a molecular ion, would lower the index most along its bonds, and can halve the birefringence. r²SCAN misplaces the f levels of La, so the transitions from or to them are unreliable.", "The onsets rest on HSE06's gap, which is too narrow in such halides, and leave out excitons, which lower a real edge and so take back part of that error. In our tests on five, that gap lay from 1.5 eV under the measured edge of absorption to 0.3 above it.", "Coordinates of k are in the reciprocal axes of the conventional cell.", "The remaining notes are on the crystal's structure and ground state.", "The gap in r²SCAN is typically 20 to 30% too narrow, by our tests."], "structure": {"cell": {"a": 5.338, "b": 4.035, "c": 7.589, "beta": 100.43}, "sites": [["La", "2e", 0.1781, 0.25, 0.236], ["C", "2e", 0.3466, 0.25, 0.8588], ["N", "2e", 0.1225, 0.25, 0.881], ["N", "2e", 0.5676, 0.25, 0.841], ["Cl", "2e", 0.7445, 0.25, 0.4567]], "relaxed_in": "r²SCAN", "starting_structure": "a measured one from the Crystallography Open Database"}, "values": {"refractive_index_at_long_wavelengths": 2.06, "electronic_permittivity": 4.24, "refractive_index_at_589_nm": 2.11, "refractive_index_at_589_nm_by_polarisation": {"nearly perpendicular to the ab plane": 1.94, "along b": 1.95, "at 9° from a": 2.41}, "birefringence_at_long_wavelengths": 0.427, "birefringence_at_589_nm": 0.472, "abbe_number": 29, "onset_of_direct_absorption_at_1_per_μm_eV": 5.06, "onset_above_band_gap_eV": 0.39, "onset_of_direct_absorption_at_10_per_μm_eV": 5.07, "direct_absorption_at_589_nm_per_μm": 0, "efficiency_of_an_ideal_solar_cell_0.5_μm_thick_by_direct_absorption_percent": 0.0}, "ground_state": {"method": "r²SCAN", "program": "dft", "energy_above_hull_meV_per_atom": 0, "magnetic_order": "none"}, "notes_on_the_results": {"notes": ["Every transition is moved up by 1.13 eV, which makes the least direct gap 5.06 eV, as in HSE06. The band gap in HSE06 is 4.66 eV, and without phonons nothing is absorbed between the two.", "The transition across r²SCAN's least direct gap, at the zone-boundary point k = (0.5, 0, 0), is weak: its Kane energy 2|p|²/m is 0.76 eV, as a mean over polarisations. The first transition at that point whose mean Kane energy is 1 eV or more lies 0.18 eV higher. But absorption is strong just above that gap, so the transition across the least direct gap doesn't describe the edge.", "The polarisations' onsets lie close together: their spread, from where one reaches 1 per μm to where all do, is 0.05 eV.", "Up to 12 eV, the mean ε₂, smoothed, has peaks of 3.9 at 5.5 eV, 3.6 at 6.1 eV and 5.8 at 7.4 eV."]}, "run_times": {"this_property": ["HSE06 single point with band energies (10 atoms, 36 k-points, bands at 5 k-points): 13 s on 16 vCPUs (AMD EPYC).", "r²SCAN single point with independent-particle optics, 2 runs (10 atoms, 120 k-points): 13 s (1 k-point for the optics, 43 empty bands) and 2.4 min (58 empty bands) on 4 vCPUs (AMD EPYC).", "Together these used 14 vCPU-minutes."]}}